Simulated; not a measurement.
{"formula": "YNiRh4Ga2", "space_group": "P4/mmm", "property": "magnetocrystalline anisotropy and orbital moments", "method": {"name": "r²SCAN with spin–orbit coupling, in the projected form, by second variation, summed by tetrahedra", "program": "dft", "known_error": "On 20 ferromagnetic metals in our tests, given their measured structures and orders, it had the measured easy direction for 16 and the anisotropy constant within a factor of two for 10, but another order can reverse its sign. r²SCAN has no unique form for spins that can tilt. On 60 random magnets with small cells, in the DFT code but with smearing, older PAW data and coarser k-meshes, the spin–orbit part in its multicollinear form, which we trust less, differed from the projected form's by a median of 21%, and had the other sign for 6. In the projected form, second variation came within 10% of self-consistent runs for 56 of the 58 of those that had both."}, "notes": ["The anisotropy is for 0 K, and includes the dipolar energy. We haven't tested the orbital moments against measurements.", "The remaining notes are on the crystal's structure and ground state.", "r²SCAN can give a metal moments that are too large, or that the real one lacks, and can choose the wrong order."], "caution": "Some of these results are doubtful; see the notes after them.", "structure": {"cell": {"a": 4.317, "c": 6.296}, "sites": [["Y", "1a", 0, 0, 0], ["Ni", "1d", 0.5, 0.5, 0.5], ["Rh", "4i", 0, 0.5, 0.2764], ["Ga", "1b", 0, 0, 0.5], ["Ga", "1c", 0.5, 0.5, 0]], "relaxed_in": "r²SCAN", "starting_structure": "a calculated one from the Open Quantum Materials Database"}, "values": {"anisotropy_constant_MJ_per_m3": 0.08, "anisotropy_energy_meV_per_magnetic_atom": 0.059, "easy_axis": "c", "direction_is_clear_of_the_k_point_error": true, "orbital_moments_μB": {"spins along c": {"Ni": 0.066, "Rh": 0.016}, "spins along a": {"Ni": 0.089, "Rh": 0.009}}}, "ground_state": {"method": "r²SCAN", "program": "dft", "energy_above_hull_meV_per_atom": 50, "magnetic_order": "antiferromagnetic"}, "notes_on_the_results": {"notes": ["In the calculated order, spins are parallel out to 6.11 Å, and opposed in all of the Ni–Ni pairs at 6.30 Å and in all at 7.63 Å. The real crystal's pattern can be another.", "Spin–orbit coupling is added to the collinear state by second variation. In r²SCAN the spin moments within atomic spheres are Ni ±1.06, Rh ±0.25 μB.", "The easy axis is c. Spins at right angles to it, along a, cost 0.059 meV per magnetic atom more, so K = 0.080 MJ/m³, to within about 0.027 from the k-points and how they are summed.", "In meV per magnetic atom, the energy along a less that along c is made of +0.0355 from spin–orbit coupling in second variation with smearing, +0.0352 from removing the smearing and −0.0121 from the dipolar fields between the atoms (without a sample's shape). Half the change in each element's spin–orbit energy is Y +0.0213, Ni +0.1137, Rh −0.1335, Ga +0.0410. That splits what two elements cause together equally between them, and would add up to the first part if second order were exact. The shares leave out what removing the smearing adds, so they are at best a rough guide to which element causes the anisotropy.", "Orbital moments are means over a site's atoms, projected on orthogonalised (Löwdin) atomic orbitals, in second variation, and positive where parallel to the atom's spin.", "The elements' parts nearly cancel, so second variation may be far off a self-consistent result.", "The dipolar part is summed over the spin density of the run without spin–orbit coupling. It leaves out each atom's field on itself, taking an atom to be all the points that lie nearest to it.", "In its projected form, r²SCAN sees the spin density only along the direction that is being tested, so a tilt of the spins away from that direction has no exchange field.", "The finest k-mesh has 1,152 points. The directions' energies are summed on it by tetrahedra, which have no smearing but converge more slowly with the k-mesh. The density, the spin and orbital moments and the elements' shares have a Gaussian smearing of 0.1 eV. The PAW data and the cutoff, of 528 eV, are the defaults of the DFT code."]}, "run_times": {"this_property": ["r²SCAN single point (16 atoms, 144 k-points, spin-polarised): 24 s on 4 vCPUs (Intel Xeon).", "NumPy and SciPy, dipolar sum over the spin density: 6 s on 4 vCPUs (Intel Xeon).", "r²SCAN single point with force-theorem magnetic anisotropy, continued from the converged state (16 atoms, 144 k-points, 1,152-point k-mesh for the non-self-consistent bands, spin-polarised): 3.1 min on 4 vCPUs (Intel Xeon).", "Together these used 15 vCPU-minutes."]}}